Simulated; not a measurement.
{"formula": "NdPdCd2", "space_group": "Cmcm", "property": "optical response and colour of a metal", "method": {"name": "r²SCAN", "program": "our DFT code", "known_error": "In our tests on 21 metals, its reflectance near 633 nm missed the measured one by 4 percentage points in the median, but by 19 to 28 in copper, TiN and AuAl₂, and in an earlier test by 38 in VN."}, "notes": ["The spectrum is that of independent particles, without local fields or spin–orbit coupling. The free electrons' damping isn't calculated, but taken as 0.1 eV. The transitions between bands are smeared by 0.1 eV, and their lifetimes, which would smooth peaks and dips, are left out.", "A reflectance is a flat surface's at normal incidence, and the colour is that of its mirror reflection in daylight. They and ε are means over polarisations. The film is free-standing and has that mean ε, and the sunlight is AM1.5G. The sphere is far smaller than the wavelength, and a value for a range is a mean over photon energy. The dip is the lowest clear local minimum from 390 to 750 nm, and its place is only rough.", "The 4f electrons of Nd are held in the core, so every transition from or to them is missing.", "The lowest plasmon is taken as the first energy at which ε₁ rises through zero with an ε₂ under 2, or under 5 if that zero is sharp. The strongest peak of energy loss can lie far higher. Over 8 eV ε₁ often grazes zero, so the plasmon can be many eV wide, and another zero could have counted. Its energy hasn't been tested against measurement.", "The remaining notes are on the crystal's structure and ground state.", "Nd is calculated as trivalent, with its 4f electrons held in the core, so their moment and levels are left out. Its PAW file is pslibrary's, regenerated with an added f projector that was set by agreement with VASP."], "structure": {"cell": {"a": 4.262, "b": 10.057, "c": 8.393}, "sites": [["Nd", "4c", 0, 0.0654, 0.25], ["Pd", "4c", 0, 0.7776, 0.25], ["Cd", "8f", 0, 0.3561, 0.0486]], "relaxed_in": "r²SCAN", "starting_structure": "a calculated one from the Materials Project"}, "values": {"unscreened_plasma_energy_of_free_electrons_eV": 3.52, "least_unscreened_plasma_energy_over_polarisations_eV": 2.49, "polarisation_of_plasmon_and_onset": "along a", "lowest_plasmon_eV": 11.52, "interband_onset_eV": null, "reflectance_percent": {"450 nm": 58, "550 nm": 58, "633 nm": 53, "650 nm": 51}, "permittivity_at_633_nm": {"ε1": 2.7, "ε2": 24}, "dip_in_reflectance": {"wavelength_nm": 670, "reflectance_percent": 50}, "interband_ε2": {"0.5 eV": 57, "0.75 eV": 39, "1 eV": 34, "1.25 eV": 26, "1.5 eV": 21, "2 eV": 24, "3 eV": 11, "5 eV": 5.6}, "colour_CIELAB": {"L*": 80, "a*": -3, "b*": 0, "C*": 3}, "sunlight_absorbed_by_an_opaque_piece_percent": 41, "daylight_through_a_10_nm_film_percent": 21, "width_of_hyperbolic_range_eV": 0.0, "absorption_of_a_small_sphere_in_water_um2_per_um3": {"400 to 700 nm": 16, "700 to 1350 nm": 6.3}, "mean_interband_ε2_from_800_to_2500_nm": 33}, "ground_state": {"method": "r²SCAN", "program": "our DFT code", "energy_above_hull_meV_per_atom": 0, "magnetic_order_without_4f_moments": "none"}, "notes_on_the_results": {"notes": ["The free electrons' plasma energy is 3.52 eV (4.3 along a, 2.5 along b and 3.5 along c). The plasmon is given for light polarised along a, where the crystal conducts best. With the transitions between bands, the lowest plasmon lies at 11.52 eV, where that polarisation's ε₁ rises through zero and ε₂, with the free electrons' part, is 0.86.", "For light polarised along a, the ε₂ of the transitions between bands is already over 1 at 0.3 eV, the lowest energy that is looked at, so no onset is given. A clear window, in which it stays under 1 just above the plasmon, is looked for only where the plasmon lies under 5 eV.", "At 633 nm, by axis, ε is −1.4 + 24i along a, 3.9 + 36i along b and 5.5 + 12i along c. Depending on the polarisation, it reflects 58% along a, 61% along b and 40% along c, a contrast of 21 points.", "The absorption of a small sphere of it in water has no strong, clear peak between 0.5 and 5 eV, but rises to 87 μm² per μm³ by 5 eV. The sphere's plasmon needs ε₁ near −3.5 and a small ε₂.", "From 0.39 eV to 2.80 eV, ε₁ is negative for one polarisation and positive for another, and that is the widest of several such stretches. But to count as hyperbolic it has to be larger in size than ε₂ in both, and no such range is 0.05 eV wide. Within that stretch it comes nearest at 2.18 eV, where ε is −8.2 + 24i along a, −8.1 + 28i along b and 5.2 + 15i along c."]}, "run_times": {"this_property": ["Our DFT code, r²SCAN single point with independent-particle optics (8 atoms, 400 k-points, 71 empty bands): 28 min on 4 vCPUs (AMD EPYC)."]}}